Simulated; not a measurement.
{"formula": "Zr6MnAu2", "space_group": "P-62m", "property": "electric field gradients and quadrupole couplings", "method": {"name": "r²SCAN", "program": "dft", "known_error": "These runs use the DFT code's usual PAW data, as the ground state did."}, "notes": ["The gradients are for atoms at rest. Vzz is the tensor's principal value of largest size. A coupling is the size of eQVzz/h, for the isotope's tabulated quadrupole moment Q (Stone, IAEA, INDC(NDS)-0833, 2021). A site's number counts its element's sites in the structure's order.", "Spin–orbit coupling is left out, which can move the gradients at and beside Au. In our tests it moved some heavy elements' by next to nothing, and Bi's in Bi₂Se₃ by over half.", "The gradients are those of the magnetic state, whose order, uneven filling of the orbitals or slight distortion can give a site a gradient or an asymmetry that the structure's symmetry forbids. Where it makes a site's atoms differ, the largest is given. An NQR line leaves out the hyperfine field of that order, which would split it.", "The remaining notes are on the crystal's structure and ground state.", "r²SCAN can give a metal moments that are too large, or that the real one lacks, and can choose the wrong order."], "caution": "Some of these results are doubtful; see the notes after them.", "structure": {"cell": {"a": 7.83, "c": 3.475}, "sites": [["Zr", "3f", 0.4, 0, 0], ["Zr", "3g", 0.7543, 0, 0.5], ["Mn", "1a", 0, 0, 0], ["Au", "2d", "1/3", "2/3", 0.5]], "relaxed_in": "r²SCAN", "starting_structure": "a calculated one from the Alexandria database"}, "values": {"sites": {"Zr1": {"Vzz_1e21_V_per_m2": -3.25, "asymmetry": 0.21, "isotope": "91Zr", "quadrupole_coupling_size_MHz": 13.8, "highest_NQR_line_MHz": 4.11}, "Zr2": {"Vzz_1e21_V_per_m2": 3.23, "asymmetry": 0.5, "isotope": "91Zr", "quadrupole_coupling_size_MHz": 13.7, "highest_NQR_line_MHz": 3.94}, "Mn": {"Vzz_1e21_V_per_m2": 3.24, "asymmetry": 0.0, "isotope": "55Mn", "quadrupole_coupling_size_MHz": 25.8, "highest_NQR_line_MHz": 7.75}, "Au": {"Vzz_1e21_V_per_m2": 30.7, "asymmetry": 0.0, "Vzz_axis": "along c", "isotope": "197Au", "quadrupole_coupling_size_MHz": 406, "highest_NQR_line_MHz": 203}}}, "ground_state": {"method": "r²SCAN", "program": "dft", "energy_above_hull_meV_per_atom": 92, "magnetic_order": "ferrimagnetic", "kind_of_order_is_decided_in_this_method": false}, "notes_on_the_results": {"notes": ["By Löwdin's projections in the DFT code, Au's d orbitals hold 9.50 electrons, and dxy + dx²−y² − (dxz + dyz)/2 − dz² is −0.06, with z along the axis of Vzz. These counts move charge from anions to cations, so they compare only between sites with like neighbours, and to about 0.03 electron. A positive imbalance makes Vzz more positive, but uneven p orbitals, which aren't counted, often outweigh it.", "The gradient at Au is less sure than the known error says. Those of linear gold(I) were 11 to 38% too small, and those of square-planar gold(III) up to 1.9 mm/s off, most of all where the measured one is near zero.", "At Zr1, Zr2 and Mn, a coarser mesh of k-points may change the gradient by up to a quarter, or by 0.04 × 10²¹ V/m² where it is small.", "The remaining notes are on the crystal's structure and ground state.", "The magnetic order is undecided, since the lowest states are too close to rank with confidence."]}, "run_times": {"this_property": ["r²SCAN single point with electric field gradients (9 atoms, 2,904 k-points, spin-polarised): 2.0 min on 16 vCPUs (Intel Xeon).", "r²SCAN single point with electric field gradients on a coarser k-mesh as a check (9 atoms, 1,152 k-points, spin-polarised): 7.9 min on 4 vCPUs (Intel Xeon).", "r²SCAN single point (9 atoms, 672 k-points, spin-polarised): 3.4 min on 4 vCPUs (AMD EPYC).", "Together these used 77 vCPU-minutes."]}}